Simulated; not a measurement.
{"material": "amorphous Ti₀.₈Hf₀.₂O₂ on 4H-SiC", "family": "amorphous insulators on GaN and silicon carbide", "design": {"channel": "4H-SiC", "host": "Ti", "guest": "Hf", "share": 0.2, "nitrogen": 0}, "what": "band alignment of amorphous Ti₀.₈Hf₀.₂O₂ on 4H-SiC(0001)", "method": "The line-up is the mean of 10 stacks in r²SCAN, and the insulator's edges are the median of 6 vibrating cells in dielectric-dependent PBE0. All were quenched with the learned potential PET-MAD. The channel's edges are HSE06's, with spin–orbit coupling. The code is our DFT code, but for the channel's lattice and spin–orbit shift and the permittivity, which are VASP's. The interfaces are abrupt, with no interlayer. A stack has a gap if r²SCAN gives it over 0.3 eV at its one k-point. The others are averaged in, and the barriers are unsound if they are the majority. VASP is version 6.6.1, in our patched build r9 for the channel, and our patched build r10 for the permittivity. Stacks and cells of the glass are tested by their structures, with limits of our own, and those that fail are left out of the means. A stack fails if no chain of bonds leads through its insulator, if it holds a molecule of N₂, or if it partly crystallised. A cell of the glass fails for either of the last two reasons, and also counts as partly crystallised if neighbouring cations' bond-order vectors q₆ overlap by over 0.5 on average. One with a bond between two anions is also run in r²SCAN on 2×2×2 k-points, and fails unless it has a gap of at least 0.5 eV there. Any that fail several tests are counted under only one. The method's own check against measurements was made without these tests. In 1 of the 6 cells of the glass that count, the relaxation stopped with a force of over 0.1 eV/Å left. The largest is 0.21 eV/Å. In 3 of the 6 cells of the glass that count, the conduction edge passes over a different number of empty levels in the snapshot than at rest, so its shift with the vibrations is partly a change of level. PET-MAD gives forces in two ways, as the gradient of its energy and by a quicker direct prediction, which needn't agree with it. The glass alone was quenched with the gradient. The stacks, and the glasses in the method's own check against measurements, were quenched with the direct forces. On average, the middles of the stacks' films are 95% as dense as the glass. The optical permittivity is from r²SCAN in VASP.", "check_against_measurements": {"summary": "Barriers for holes were compared with 18 photoemission values from three groups, mostly of simple oxides on GaN. A change of insulator within one group's values was 0.63 eV off, against 1.03 eV for predicting no change, but among the metal oxides alone it was hardly better than predicting no change. Barriers for electrons failed the same check (1.6 eV off, no better than no change), and oxynitrides, the interface's own dipole and the other properties are unchecked.", "properties": {"barrier for holes": {"bar": "missed, with an error in a change of 0.63 eV, where 0.5 was allowed and predicting no change gives 1.03", "least_change_taken_as_resolved": "0.65 eV"}}, "failed": {"barrier for electrons": "an error in a change of 1.63 eV, against a bar of 0.50 and 1.60 for predicting no change"}}, "known_limit": "Against 12 measured cases on GaN and SiC, ten of this method's conduction edges were within about 0.8 eV, as often high as low. MgO's was about 3 eV too low, and that of an oxide of Al and Ti 1.5 eV too high. So a change in the barrier for electrons between insulators was no better than predicting none.", "caveats": ["By our own rule, a cell is partly crystallised if its cations' strongest Bragg peak is over half a perfect crystal's. Glassy ones have 0.15 to 0.4 of it, and some lie between.", "The hybrid's gaps of these glasses can miss those of real films by about 2 eV either way. Silica's is 9.9 eV against a measured 8.9 (Afanas'ev and Stesmans, 2000), and MgO's barriers on GaN are 2.3 eV for holes and 0.1 for electrons, against a measured 1.2 and 2.8 (Supardan and colleagues, 2019)."], "percent_of_stacks_with_a_gap": 100.0, "channel_gap_ev": 3.137, "values": {"electron_barrier_ev": -0.436, "hole_barrier_ev": 1.961, "insulator_gap_ev": 4.662, "density_g_cm3": 4.379, "optical_permittivity": 4.513}, "standard_errors_of_sampling": {"electron_barrier_ev": 0.095, "hole_barrier_ev": 0.052, "insulator_gap_ev": 0.094, "density_g_cm3": 0.073, "optical_permittivity": 0.073}, "tests_of_the_structures": {"stacks": {"calculated": 10, "passed": 10}, "cells_of_the_glass": {"calculated": 6, "passed": 6}}, "definitions": "The barrier for holes is the channel's valence edge less the insulator's, and that for electrons is the insulator's conduction edge less the channel's. By our own rule, the glass's valence edge passes over one filled level for every 20 anions, which in oxides usually puts it 0.2 to 0.7 eV under the highest, and with nitrogen can put it further. Its conduction edge passes over up to as many empty levels that are spread over fewer than ten atoms.", "run_times": ["r²SCAN and HSE06 on the channel's crystal in our DFT code (8 atoms): 8 s on 16 vCPUs (Intel Xeon).", "melt and quench of the insulator on the channel with PET-MAD, 10 runs (270 atoms): 1,122 to 3,413 s each on 16 vCPUs (AMD EPYC, Intel Xeon).", "r²SCAN relaxation of the stack in our DFT code, 10 runs (366 atoms): 233 to 692 s each on 16 vCPUs (AMD EPYC, Intel Xeon).", "melt, quench and vibrations of the glass with PET-MAD, on its energy's gradient, 6 runs (105 atoms): 3,963 to 4,126 s each on 4 vCPUs (AMD EPYC).", "r²SCAN relaxation of the glass in our DFT code, 6 runs (105 atoms): 159 to 551 s each on 16 vCPUs (AMD EPYC, Intel Xeon).", "levels of the glass in our DFT code, once with HSE06 and twice with dielectric-dependent PBE0, 6 runs (105 atoms): 315 to 553 s each on 16 vCPUs (AMD EPYC, Intel Xeon)."]}